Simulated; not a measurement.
{"formula": "PbSbF7", "space_group": "P-1", "property": "band gap under pressure", "method": {"name": "r²SCAN+rVV10, from cells of slightly less and more volume with the shape and atoms relaxed, at 0 K", "program": "dft", "known_error": "In our tests of r²SCAN on nine mostly stiff crystals without moments, the gap's dE/d ln V was on average 1.0 eV from the measured one and its dE/dP 7 meV per GPa, though a soft crystal's error per GPa can be many times that."}, "notes": ["Its molecules, chains or layers are only weakly bound to one another, so the modulus, and any slope per GPa, is rough.", "The slopes leave out spin–orbit coupling, which can change them.", "The remaining notes are on the crystal's structure and ground state.", "Without spin–orbit coupling, the gap in r²SCAN+rVV10 of a halide of Tl or Pb is typically about 10% too narrow."], "values": {"gap_slope_with_pressure_meV_per_GPa": -73.1, "gap_slope_with_log_volume_eV": 2.83, "least_direct_gap_slope_with_log_volume_eV": 2.73, "hydrostatic_bulk_modulus_GPa": 38.7}, "structure": {"cell": {"a": 4.682, "b": 7.351, "c": 7.562, "alpha": 106.57, "beta": 102.34, "gamma": 90.37}, "sites": [["Pb", "2i", 0.1668, 0.3529, 0.295], ["Sb", "2i", 0.352, 0.1832, 0.7824], ["F", "2i", 0.049, 0.0551, 0.8398], ["F", "2i", 0.1124, 0.1857, 0.5456], ["F", "2i", 0.2093, 0.4188, 0.8987], ["F", "2i", 0.2809, 0.5641, 0.5916], ["F", "2i", 0.3458, 0.6858, 0.2743], ["F", "2i", 0.4126, 0.8016, 0.976], ["F", "2i", 0.4838, 0.9458, 0.6688]], "relaxed_in": "r²SCAN+rVV10", "starting_structure": "a calculated one from the Materials Project"}, "ground_state": {"method": "r²SCAN+rVV10", "program": "dft", "energy_above_hull_meV_per_atom": 0, "band_gap_eV": 4.59, "band_gap_with_spin_orbit_eV": 4.52, "magnetic_order": "none"}, "notes_on_the_results": {"notes": ["With 2% less and more volume (steps of 0.02 in ln V), and the shape and atoms relaxed, the pressure changes by +0.84 and −0.71 GPa, which is a bulk modulus of 38.7 GPa. Each 1% of volume changes a by 0.28%, b by 0.21% and c by 0.43%, and the angles too.", "The r²SCAN+rVV10 gap changes by −57 meV when squeezed and by +56 meV when stretched, so dE/d ln V is 2.83 eV and dE/dP is −73.1 meV per GPa.", "The least direct gap changes by −55 meV when squeezed and by +54 meV when stretched, so its dE/d ln V is 2.73 eV and its dE/dP is −70.6 meV per GPa."]}, "run_times": {"this_property": ["r²SCAN+rVV10 relaxation in a fixed cell, 11 runs (18 atoms, 160 k-points): from 18 s (1 step) to 49 s (5 steps) on 16 vCPUs (AMD EPYC), summing to 5.8 min.", "r²SCAN+rVV10 single point with band energies, 3 runs (18 atoms, 45 k-points): from 11 s (bands at 77 k-points) to 12 s (bands at 81 k-points) on 16 vCPUs (AMD EPYC), summing to 34 s.", "Together these used 1.7 vCPU-hours."]}}